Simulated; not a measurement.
{"material": "amorphous C₆₅H₃₅ at 1.858 g/cm³", "nominal_atomic_percent": {"C": 65.0, "H": 35.0}, "how_its_cells_were_made": "Learned potentials (NEPs) cooled 6 melts of about 132 atoms (starting temperature 4000 K) at 35 to 140 K/ps, at the stated density. Of several coolings of each, the amorphous one of lowest energy was annealed by the learned potential PET-MAD. The amorphous ones were 6 from NEP89. VASP, in r²SCAN+rVV10 without spin, then relaxed each glass's atoms at 0 K. Springs hindered gas molecules from forming while it was hot. The density is an input. So fast a quench leaves far more dangling bonds than a real film has, and the composition may really crystallise or unmix.", "cell": "Number 3 of 6. One cell's values scatter about the glass's.", "atoms_in_the_cell": {"C": 85, "H": 46}, "structure": {"method": "A learned potential's quench, last relaxed in r²SCAN+rVV10 by our DFT code.", "cubic_cell_side_angstrom": 9.844, "positions_angstrom": {"C": [[6.67, 7.33, 7.89], [6.34, 3.1, 6.44], [3.86, 9.25, 4.64], [1.9, 7.41, 8.8], [2.87, 9.66, 7.95], [6.7, 7.33, 0.87], [4.2, 5.0, 0.1], [5.75, 4.06, 7.45], [1.86, 8.53, 7.74], [3.37, 0.79, 2.81], [8.29, 5.87, 5.56], [6.91, 3.27, 2.06], [5.24, 7.92, 6.08], [8.86, 3.65, 0.66], [1.39, 5.02, 8.86], [2.65, 3.72, 3.63], [5.31, 4.08, 3.5], [2.34, 5.05, 3.34], [2.41, 8.51, 1.17], [2.72, 1.11, 1.55], [3.75, 1.6, 9.43], [2.05, 7.38, 0.35], [6.03, 4.15, 1.28], [9.09, 8.82, 2.74], [8.94, 0.79, 1.07], [1.86, 6.36, 6.75], [5.37, 3.3, 8.67], [5.27, 4.99, 2.31], [3.37, 9.38, 3.26], [8.86, 1.67, 2.16], [2.15, 3.96, 5.97], [8.73, 5.31, 6.72], [1.12, 5.11, 0.39], [8.61, 2.76, 9.3], [7.72, 6.68, 8.59], [2.01, 5.36, 5.75], [8.84, 0.82, 7.08], [1.74, 7.73, 6.42], [1.42, 3.69, 8.36], [9.5, 6.65, 3.72], [5.99, 8.51, 0.27], [3.47, 2.11, 0.79], [8.57, 7.62, 3.43], [2.82, 8.33, 2.49], [5.68, 8.2, 8.66], [8.02, 7.07, 0.18], [3.57, 0.47, 6.92], [7.36, 6.96, 5.43], [9.52, 1.25, 3.33], [0.96, 6.94, 4.27], [6.46, 7.32, 6.5], [6.52, 0.08, 3.45], [8.86, 1.32, 9.58], [2.33, 3.14, 4.85], [6.14, 8.5, 3.84], [1.77, 6.18, 8.15], [8.95, 9.22, 1.37], [3.02, 0.35, 9.22], [5.37, 4.07, 0.09], [8.76, 8.39, 0.21], [1.78, 0.56, 5.1], [8.95, 0.46, 8.52], [5.35, 2.02, 6.03], [8.19, 2.93, 1.79], [1.52, 1.9, 4.76], [6.24, 3.12, 3.33], [0.38, 2.21, 4.05], [9.77, 9.72, 3.61], [1.79, 6.16, 1.05], [4.51, 1.51, 7.15], [3.15, 0.12, 5.55], [2.66, 5.61, 2.08], [1.19, 8.06, 5.15], [5.08, 8.53, 4.9], [2.56, 9.79, 0.63], [0.45, 4.0, 1.13], [1.81, 5.81, 4.43], [4.62, 2.14, 8.43], [8.85, 5.39, 4.27], [8.52, 5.71, 8.05], [1.83, 3.26, 7.15], [7.31, 7.63, 4.18], [4.07, 5.58, 1.54], [8.93, 8.94, 8.81], [0.87, 9.4, 4.69]], "H": [[0.34, 4.33, 2.16], [5.05, 8.72, 0.79], [1.06, 3.09, 1.17], [4.4, 7.93, 6.76], [5.65, 0.71, 3.4], [9.12, 3.07, 8.39], [4.3, 5.78, 9.18], [6.89, 7.44, 1.93], [9.4, 4.46, 6.6], [5.88, 1.17, 5.59], [0.22, 3.23, 3.77], [7.79, 0.79, 6.78], [5.89, 5.84, 2.64], [8.31, 4.57, 0.52], [1.88, 2.18, 7.06], [5.53, 9.13, 8.11], [6.1, 6.44, 0.72], [9.56, 4.61, 4.46], [9.13, 5.19, 8.75], [3.82, 1.58, 3.4], [9.35, 0.08, 6.47], [7.53, 2.87, 9.08], [3.33, 4.42, 9.65], [2.85, 7.34, 2.91], [4.88, 4.36, 4.46], [3.89, 2.97, 1.26], [7.0, 0.12, 2.48], [1.7, 1.47, 1.82], [8.07, 5.04, 3.59], [6.58, 9.43, 0.34], [8.57, 6.29, 0.7], [8.9, 8.28, 7.95], [1.24, 2.9, 9.07], [4.7, 7.7, 8.63], [4.69, 2.39, 5.24], [5.61, 8.08, 2.96], [0.9, 9.02, 7.91], [7.21, 0.48, 4.19], [4.29, 6.65, 1.42], [6.46, 4.84, 7.68], [6.7, 3.66, 5.58], [9.24, 1.8, 6.83], [6.63, 2.47, 4.08], [4.86, 4.55, 7.03], [2.82, 3.08, 2.78], [7.22, 2.65, 6.89]]}}, "density": {"method": "It's an input.", "g_per_cm3": 1.86}, "pressure": {"method": "The static pressure at that density, in r²SCAN+rVV10 by our DFT code.", "known_error": "It was within 1.5 GPa of VASP's in 19 films. It depends on the quench, and isn't a prediction of a deposited film's stress.", "gpa": 5.3}, "thermal_conductivity": {"method": "Calculated by the harmonic theory of Allen and Feldman, in r²SCAN+rVV10 without spin, by our plane-wave PAW DFT code. That relaxed the cell's atoms again at its volume, to 0.003 eV/Å, and found its force constants by perturbation theory, at 500 eV and the k-point (¼, ¼, ¼). They were interpolated to 4×4×4 wavevectors. The long-ranged forces of the Born charges are left out in this cell, where the filled and empty levels at that k-point, which may be a defect's, lie within 0.5 eV, and the levels there are smeared by 0.05 eV. A mode's diffusivity sums its couplings to the others by the heat flux, and we gave that sum's delta function a Gaussian's standard deviation of 2.6 meV, which is four spacings of the lower half of the modes. The modes have Bose–Einstein statistics, and the structure is frozen at every temperature. Anharmonicity, the long free paths of sound waves, any electrons' heat and a film's interfaces are left out.", "known_error": "It failed its check, and can read far too low. For 17 films of silicon nitride, silicon and carbon at room temperature, it gave a median 0.7 of the measured value, and 0.4 to 1.0 for eight in ten. It told them apart no better than one constant does. Hydrogenated silicon came out at a third of the measured value, and a bulk diamond-like carbon at under a tenth. Three carbon films read 0.8 to 1.5 at room temperature, and 0.4 to 0.9 at 100 K.", "at_300_k_w_per_m_k": 0.969, "along_x_y_and_z_at_300_k_w_per_m_k": [0.69, 0.94, 1.28], "by_temperature_w_per_m_k": {"100 K": 0.34, "150 K": 0.525, "200 K": 0.693, "250 K": 0.841, "300 K": 0.969, "400 K": 1.17, "500 K": 1.31, "600 K": 1.42}}, "run_times": ["r²SCAN+rVV10 relaxation, perturbation theory and Allen–Feldman sums in our DFT code (131 atoms): 584 s on 16 vCPUs (AMD EPYC)."]}